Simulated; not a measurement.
{"formula": "Ba2MnTaO6", "space_group": "Pnma", "property": "effective masses", "method": {"name": "r²SCAN+U without spin–orbit coupling or phonons, as the bare bands' conductivity masses, averaged over each edge's carriers at 300 K", "program": "The DFT code and BoltzTraP2 26.3.1", "known_error": "We have no test on magnets, whose masses depend strongly on the functional and the U."}, "notes": ["A carrier's mass is the harmonic mean over directions.", "The distance to the next band is the least at one k-point, among the states within 0.1 eV of the edge.", "The moments are held in their order, which a real crystal may have lost at 300 K. Another order, even of nearly the same energy, can halve or double a heavy mass.", "These masses can depend strongly on the U, and with the same U two codes differed by a quarter in one of our tests. Real carriers in such a crystal may hop as small polarons, which are left out.", "Coordinates of k are in the reciprocal axes of the conventional cell.", "The remaining notes are on the crystal's structure and ground state.", "In our tests on oxides, the gap in r²SCAN with a U missed measured ones by 0.5 eV on average, and was about as often too wide as too narrow.", "r²SCAN+U can choose the wrong magnetic order, or give one to a crystal that really has none."], "caution": "Some of these results are doubtful; see the notes after them.", "values": {"electron_mass_mₑ": 0.98, "electron_masses_by_direction_mₑ": {"along b": 0.36, "along a": 6.9, "along c": 7.5}, "electron_density_of_states_mass_mₑ": 3.7, "effective_density_of_conduction_states_at_300_K_per_cm3": 1.8e+20, "conduction_bottom_at": "zone-boundary point k = (0, 0, 0.5)", "distance_to_the_next_conduction_band_of_its_spin_eV": 0.0, "hole_mass_mₑ": 1.3, "hole_masses_by_direction_mₑ": {"along c": 1.1, "along a": 1.1, "along b": 1.6}, "hole_density_of_states_mass_mₑ": 1.4, "effective_density_of_valence_states_at_300_K_per_cm3": 4e+19, "valence_top_at": "zone-boundary point k = (0, 0.5, 0)", "distance_to_the_next_valence_band_of_its_spin_eV": 0.52}, "structure": {"cell": {"a": 11.618, "b": 7.94, "c": 5.831}, "sites": [["Ba", "8d", 0.1249, 0.0004, 0.2344], ["Mn", "4c", 0.3736, 0.25, 0.2358], ["Ta", "4c", 0.1253, 0.25, 0.7318], ["O", "4c", 0.0017, 0.25, 0.4822], ["O", "4c", 0.008, 0.25, 0.966], ["O", "4c", 0.2467, 0.25, 0.9565], ["O", "4c", 0.2494, 0.25, 0.4718], ["O", "8d", 0.1258, 0.5027, 0.7291]], "relaxed_in": "r²SCAN+U (U = 1.7 eV on Mn)", "starting_structure": "a calculated one from the Alexandria database"}, "ground_state": {"method": "r²SCAN+U", "program": "dft", "energy_above_hull_meV_per_atom": 3, "magnetic_order": "antiferromagnetic"}, "notes_on_the_results": {"notes": ["The gap of these bands, 1.26 eV, is well under HSE06's, 2.75, but HSE06 can overstate the gaps of such compounds, so either may be the nearer.", "The remaining notes are on the crystal's structure and ground state.", "In rougher runs, whose k-points may differ, another magnetic order lies only 3.0 meV per Mn above the one that is given, and has a gap in r²SCAN+U that is about 0.5 eV wider."]}, "run_times": {"this_property": ["r²SCAN+U single point with band energies, 9 runs (40 atoms, 80 k-points, spin-polarised): from 39 s (bands at 28 k-points) to 7.0 min (bands at 160 k-points) on 16 vCPUs, summing to 33 min.", "BoltzTraP2, band interpolation and Boltzmann transport (40 atoms, 8 bands, 512 irreducible k-points): 9 s on 4 vCPUs (AMD EPYC).", "Together these used 8.9 vCPU-hours."]}}